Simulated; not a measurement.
{"formula": "Sr5Au2Bi5", "space_group": "C2/m", "property": "Bader charges", "method": {"name": "r²SCAN+rVV10, with Bader's analysis of the density", "program": "our DFT code", "known_error": "In our tests on over 100 crystals, our DFT code's and VASP's mean charges of an element differed by 0.01 e in the median, and by about 0.3 e at most, in perchlorates, where our DFT code's match a calculation with all the electrons."}, "notes": ["Sites are numbered by element in the order of the structure's list, and are given only where an element's atoms differ by 0.05 e or more.", "A Bader charge is not an oxidation state: in a salt it's usually smaller, and in an alloy it also counts how the atoms share the space.", "Our own script averages the atoms' charges, and gives any maximum of the density on a bond between two like atoms of a non-metal or metalloid to those atoms.", "Electrons between the atoms, as in an electride, count as an atom's unless the density has a maximum there.", "The values leave out spin–orbit coupling."], "values": {"mean_charges_e": {"Sr": 1.4, "Au": -0.93, "Bi": -1.02}, "charges_of_unlike_sites_e": {"Sr1": 1.44, "Sr2": 1.4, "Sr3": 1.38, "Bi1": -0.87, "Bi2": -0.84, "Bi3": -1.28}, "mean_basin_volumes_Å3": {"Sr": 21.2, "Au": 30.8, "Bi": 44.8}}, "structure": {"cell": {"a": 17.237, "b": 4.735, "c": 12.807, "beta": 131.46}, "sites": [["Sr", "2a", 0, 0, 0], ["Sr", "4i", 0.1066, 0, 0.4093], ["Sr", "4i", 0.1929, 0, 0.8153], ["Au", "4i", 0.3616, 0, 0.7499], ["Bi", "2d", 0, 0.5, 0.5], ["Bi", "4i", 0.2545, 0, 0.3214], ["Bi", "4i", 0.4326, 0, 0.1411]], "relaxed_in": "r²SCAN+rVV10", "starting_structure": "a calculated one from the Alexandria database"}, "ground_state": {"method": "r²SCAN+rVV10", "program": "our DFT code", "energy_above_hull_meV_per_atom": 32, "magnetic_order": "none"}, "run_times": {"this_property": ["Our DFT code, r²SCAN+rVV10 single point with Bader charges (12 atoms, 288 k-points): 26 s on 16 vCPUs (AMD EPYC)."]}}